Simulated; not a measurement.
{"formula": "RbNaTe5", "space_group": "Cm", "property": "relaxed structure and formation energy", "method": {"name": "r²SCAN+rVV10", "program": "dft", "known_error": "On compounds with a large volume per atom in our tests, it missed measured formation enthalpies by 0.06 eV per atom and volumes by 1.7% on average. Its competing phases and elements may have used any of our builds. Put on one zero, their energies agreed within 0.13 meV per atom in nine of ten, but about one magnetic run in fifty ended in another state."}, "notes": ["The values with spin–orbit coupling rest on a further run, with no atom moved. All the others leave it out.", "The hull is built from a list of measured and predicted phases of these elements, in the same method. Most of those were relaxed by a learned potential and then loosely by DFT, which in a few left the potential's cell as it was.", "A label such as Te1 counts that element's sites, in the structure's order.", "The formation energy is relative to bcc Rb, bcc Na and trigonal Te.", "Our list of phases has no other structure of this formula, so none was compared.", "Its two gaps alone don't show whether spin–orbit coupling has inverted the bands."], "caution": "Some of these results are doubtful; see the notes after them.", "structure": {"cell": {"a": 11.088, "b": 8.968, "c": 5.65, "beta": 114.85}, "sites": [["Rb", "2a", 0, 0, 0], ["Na", "2a", 0.4104, 0, 0.7673], ["Te", "2a", 0.6897, 0, 0.344], ["Te", "4b", 0.087, 0.2616, 0.5844], ["Te", "4b", 0.2797, 0.2411, 0.0973]], "relaxed_in": "r²SCAN+rVV10", "before_relaxation": {"source": "a calculated one from the Open Quantum Materials Database", "space_group": "Cm", "cell": {"a": 11.095, "b": 9.113, "c": 5.87, "beta": 117.03}, "sites": [["Rb", "2a", 0, 0, 0], ["Na", "2a", 0.3814, 0, 0.7176], ["Te", "2a", 0.687, 0, 0.3547], ["Te", "4b", 0.0914, 0.26, 0.6003], ["Te", "4b", 0.2831, 0.2519, 0.1303]]}}, "values": {"formation_energy_eV_per_atom": -0.529, "energy_above_hull_meV_per_atom": 56, "cohesive_energy_eV_per_atom": 2.6, "band_gap_eV": 0.15, "gap_is_direct": false, "least_direct_gap_eV": 0.36, "density_g_per_cm3": 4.86, "volume_Å3_per_atom": 36.41, "magnetic_order": "none", "formation_energy_with_spin_orbit_eV_per_atom": -0.526, "band_gap_with_spin_orbit_eV": 0.14, "least_direct_gap_with_spin_orbit_eV": 0.31, "dimensions_of_bonding": 3, "is_polar": true, "nearest_neighbours_Å": {"Te–Te": 2.79, "Na–Te": 3.34, "Rb–Te": 3.58}, "neighbours": {"Rb": "9 Te at 3.58 to 3.85 Å [3 more Te at 4.61 to 4.69 Å]", "Na": "5 Te (2 at 3.34, 1 at 3.42 and 2 at 3.54 Å) [4 more Te at 4.04 to 4.06 Å]", "Te1": "4 Te (2 at 3.00 and 2 at 3.08 Å), 1 Na at 3.42 Å and 1 Rb at 3.85 Å", "Te2": "2 Te at 2.79 and 3.00 Å (104° apart), 1 Na at 3.34 Å and 2 Rb at 3.72 and 3.83 Å", "Te3": "2 Te at 2.79 and 3.08 Å (100° apart), 1 Na at 3.54 Å and 2 Rb at 3.58 and 3.63 Å"}, "lowest_mixture_of_other_formulas": [{"formula": "NaTe3", "space_group": "P-3c1", "share_of_atoms": 0.571, "formation_energy_eV_per_atom": -0.471, "structure_is_from": "the Materials Project"}, {"formula": "Rb2Te5", "space_group": "C2/m", "share_of_atoms": 0.25, "formation_energy_eV_per_atom": -0.642, "structure_is_from": "the Materials Project"}, {"formula": "Rb2Te3", "space_group": "Pnma", "share_of_atoms": 0.179, "formation_energy_eV_per_atom": -0.872, "structure_is_from": "the Materials Project"}], "energy_above_that_mixture_meV_per_atom": 56}, "notes_on_the_results": {"notes": ["DFT reaches this structure both by itself and after a learned potential has taken the relaxation's first steps. No distortion of lower symmetry was looked for, except any that an order of spins or orbitals brings, so the crystal may be unstable against one.", "With a gap as narrow as this crystal's, r²SCAN+rVV10 can put the wrong valley lowest, as it does in Ge.", "No moments survive from a start with parallel spins.", "The band gap is indirect, from Γ to the zone-boundary point k = (0, 0, 0.5). The least direct gap lies at the zone-boundary point k = (0, 0, 0.5). Here k is in the reciprocal axes of the conventional cell.", "In r²SCAN+rVV10, a gap as narrow as this crystal's is often half the real one, or less."]}, "run_times": {"relaxation_and_ground_state": ["The learned potential PET-MAD, first guess at the structure, which DFT may not use (7 atoms): 12 s on 4 vCPUs (AMD EPYC).", "r²SCAN+rVV10 single point, 5 runs (7 atoms): from 7 s (48 k-points) to 21 s (36 k-points, spin-polarised) on 4 vCPUs, summing to 70 s.", "r²SCAN+rVV10 relaxation, 4 runs (7 atoms): from 14 s (36 k-points, 9 steps) to 83 s (175 k-points, 11 steps) on 4 vCPUs, summing to 3.3 min.", "r²SCAN+rVV10 single point with band energies, 2 runs (7 atoms, 96 k-points): 30 s (bands at 55 k-points) and 81 s (bands at 173 k-points) on 4 vCPUs (Intel Xeon).", "r²SCAN+rVV10+SOC single point with band energies, 2 runs (7 atoms, 48 k-points): 58 s (bands at 11 k-points) and 70 s (with a search for the band edges over many further k-points) on 4 vCPUs (Intel Xeon).", "Together these used 34 vCPU-minutes."]}}